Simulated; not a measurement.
{"formula": "AgInS2", "space_group": "I-42d", "property": "the band gap as a Kohn–Sham gap plus an explicit derivative discontinuity", "method": {"name": "the GLLB-SC potential, starting from the crystal as relaxed in r²SCAN", "program": "GPAW 26.7.0", "run_in": "GLLB-SC", "in_general": "Kuisma and colleagues' potential (2010) models exact exchange, and jumps when an electron is added. It runs self-consistently on the ground state's structure, in any antiferromagnetic order, without spin–orbit coupling. Against measured gaps (Tran and Blaha's list, 2017), at measured cells, ours err by 0.35 eV without bias for 29 common s–p semiconductors. They average 0.8 eV too high for 19 wide-gap insulators, and 0.9 too low for four copper(I) compounds. GPAW gives the levels and the discontinuity, and our own scripts find the band edges. Any check in JDFTx uses pseudopotentials from an atomic solver of our own, since it can't read GPAW's files."}, "structure": {"cell": {"a": 5.897, "c": 11.328}, "sites": [["Ag", "4a", 0, 0, 0], ["In", "4b", 0, 0, 0.5], ["S", "8d", 0.2618, 0.25, 0.125]], "relaxed_in": "r²SCAN", "starting_structure": "a measured one from the Crystallography Open Database"}, "values": {"band_gap_in_GLLB-SC_in_eV": 1.44, "excess_of_the_least_direct_gap_over_the_band_gap_in_GLLB-SC_in_eV": 0}, "notes_on_the_results": {"notes": ["Band gap in GLLB-SC, by GPAW, on the structure that r²SCAN gave: 1.44 eV, direct, at Γ.", "The Kohn–Sham levels lie 0.99 eV apart, and the derivative discontinuity raises the empty ones by 0.45 eV.", "Band gap in r²SCAN itself, by our DFT code in the ground state: 0.82 eV, direct, at Γ."]}, "run_times": {"this_calculation": ["GPAW, GLLB-SC ground state and band-edge search (8 atoms, 5×5×5 k-mesh): 79 s on 16 vCPUs (Intel Xeon)."]}}